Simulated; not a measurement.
{"formula": "CeS", "space_group": "Fm-3m", "property": "the elastic constants, and the bulk, shear and Young's moduli", "method": {"name": "small strains, starting from the crystal as relaxed in PBEsol", "program": "our DFT code", "run_in": "PBEsol", "as_run": ["Our DFT code strained the relaxed crystal, in PBEsol."], "in_general": "The cell is strained slightly along each independent direction, its atoms are relaxed, and the elastic constants are read from the stresses, in the ground state's own method and magnetic order. The moduli are Hill's means for a dense polycrystal at 0 K. They say how a perfect crystal gives at first, and nothing of when it yields or breaks. Our DFT code, VASP or ABINIT gives the forces and stresses, and our own scripts fit the constants to them. Outside our DFT code they also relax the atoms, and they correct VASP's stress for its cutoff."}, "notes": ["Our DFT code strained the relaxed crystal, in PBEsol."], "caution": "Some of these results are doubtful; see the notes after them.", "values": {"bulk_modulus_in_GPa": 99, "shear_modulus_in_GPa": 56, "Young's_modulus_in_GPa": 141}, "structure": {"cell": {"a": 5.601}, "sites": [["Ce", "4a", 0, 0, 0], ["S", "4b", 0.5, 0.5, 0.5]], "relaxed_in": "PBEsol", "starting_structure": "a measured one from the Crystallography Open Database"}, "notes_on_the_results": {"notes": ["Elastic constants in GPa (atoms relaxed under strains of about 2%): C₁₁ = 269, C₁₂ = 13.9, C₄₄ = 29.5.", "A polycrystal, by Hill's mean: bulk modulus 99.0 GPa, shear modulus 55.6 GPa, Young's modulus 141 GPa, Poisson's ratio 0.26. The crystal is so anisotropic that the mean is only a rough guide, since Reuss's and Voigt's bounds put the shear modulus between 42.6 and 68.7 GPa."]}, "run_times": {"this_calculation": ["Our DFT code, PBEsol relaxation in a fixed cell for the elastic constants, 2 runs (2 atoms, 21×21×21 k-mesh, 1 step): 4 to 7 s each on 16 vCPUs."]}}